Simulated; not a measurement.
{"formula": "LiHoPtSn", "space_group": "F-43m", "property": "Bader charges", "method": {"name": "r²SCAN, with Bader's analysis of the density", "program": "our DFT code", "known_error": "In our tests on ten compounds of lanthanides with 4f in the core, our DFT code's charge on the lanthanide was 0.03 to 0.08 e higher than VASP's, and no other element's differed by more."}, "notes": ["A Bader charge is not an oxidation state: in a salt it's usually smaller, and in an alloy it also counts how the atoms share the space.", "Our own script averages the atoms' charges, and gives any maximum of the density on a bond between two like atoms of a non-metal or metalloid to those atoms.", "The values leave out spin–orbit coupling.", "The remaining notes are on the crystal's structure and ground state.", "Ho is calculated as trivalent, with its 4f electrons held in the core, so their moment and levels are left out. Its PAW file is pslibrary's, regenerated with an added f projector that was set by agreement with VASP.", "In an intermetallic compound, boride, carbide or silicide of a transition metal, the gap in r²SCAN can be too wide as well as too narrow.", "The ground state's values with spin–orbit coupling are our DFT code's without it, plus the changes that VASP finds in r²SCAN, since our DFT code can't add it with our PAW files that hold 4f electrons in the core."], "structure": {"cell": {"a": 6.665}, "sites": [["Li", "4a", 0, 0, 0], ["Ho", "4c", 0.25, 0.25, 0.25], ["Pt", "4b", 0.5, 0.5, 0.5], ["Sn", "4d", 0.75, 0.75, 0.75]], "relaxed_in": "r²SCAN", "starting_structure": "a calculated one from the Open Quantum Materials Database"}, "values": {"mean_charges_e": {"Li": 0.85, "Ho": 1.49, "Pt": -1.93, "Sn": -0.42}, "mean_basin_volumes_Å3": {"Li": 3.6, "Ho": 16.3, "Pt": 28.1, "Sn": 26.0}}, "ground_state": {"method": "r²SCAN", "program": "our DFT code", "energy_above_hull_meV_per_atom": 0, "magnetic_order_without_4f_moments": "none"}, "run_times": {"this_property": ["Our DFT code, r²SCAN single point with Bader charges (4 atoms, 8×8×8 k-mesh): 12 s on 4 vCPUs (Intel Xeon)."]}}